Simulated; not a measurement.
{"formula": "Li2AgRhF8", "space_group": "Cmmm", "property": "altermagnetism and spin splitting", "method": {"name": "r²SCAN", "program": "dft", "known_error": "Its classing of a given order agreed with a second analysis for all 137 antiferromagnets in our tests, so it is as sure as the calculated order and structure."}, "notes": ["These values belong to the calculated collinear order, which may well not be the real one, and another order would have others.", "The remaining notes are on the crystal's structure and ground state.", "r²SCAN can choose the wrong magnetic order, or give one to a crystal that really has none."], "caution": "The crystal's structure or ground state is in some doubt; see the notes after the results.", "values": {"is_altermagnet": false, "largest_spin_moment_within_a_sphere_μB": 0.58}, "structure": {"cell": {"a": 6.508, "b": 6.517, "c": 6.712}, "sites": [["Li", "4k", 0, 0, 0.2318], ["Ag", "2b", 0.5, 0, 0], ["Rh", "2c", 0.5, 0, 0.5], ["F", "4g", 0.1878, 0, 0], ["F", "4h", 0.2096, 0, 0.5], ["F", "8n", 0, 0.2999, 0.2886]], "relaxed_in": "r²SCAN", "starting_structure": "a calculated one from the Alexandria database"}, "ground_state": {"method": "r²SCAN", "program": "dft", "energy_above_hull_meV_per_atom": 31, "magnetic_order": "antiferromagnetic"}, "notes_on_the_results": {"notes": ["In the calculated order, spins are parallel out to 3.36 Å, and opposed in half of the Ag–Ag pairs at 4.60 Å and in half of the Rh–Rh pairs at 4.60 Å. The real crystal's pattern can be another.", "It isn't an altermagnet, since a translation takes one spin's atoms to the other's, which makes the two spins' bands the same at every k-point. None of the orders that were searched is one.", "The remaining notes are on the crystal's structure and ground state.", "In its magnetic order, a distortion shifts atoms by up to 0.01 Å, which is averaged out in the structure that is given.", "Without a U, the gap in r²SCAN of a compound with moments on an open d shell can be several times too narrow.", "The ground state leaves out spin–orbit coupling, which is strong on Rh, and can change or remove the moments, and with them the order and any gap."]}}